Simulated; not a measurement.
{"step": "HCOOH* → HCO* + OH*", "covered_by": "O*, 12 in the cell, or 8.9 a nm²", "face": "Ru(10-15)", "about": "Part of a network of reactions for the thermal atomic layer deposition of Ru on itself. The slab was cut from the crystal at rev-vdW-DF2's lattice (a = 2.711, c = 4.276 Å), and is 7.2 Å thick, with its lowest 50% of atoms held. It has narrow (0001) terraces, between steps of both close-packed sorts. In rev-vdW-DF2's tests of this slab with Cl, CO and an adatom, a finer k-mesh than the energies' moved an energy of adsorption by up to 0.01 eV (0.6%), a wider cell (where the site was the same) by 0.01 eV (0.6%), and more held layers by 0.13 eV (7.0%), where the percentages are of those energies' mean size.", "method": "Plane-wave PAW DFT in our DFT code. rev-vdW-DF2 made the structures and vibrations, from starts that learned potentials proposed, and r²SCAN+rVV10, optB88-vdW and RPBE are single points on those structures. optB88-vdW is close kin to rev-vdW-DF2, so their agreement shows little. RPBE has no dispersion, so it binds large fragments too weakly, to the slab and to each other. A star marks what is adsorbed. Energies are electronic, with no zero-point energy unless they say so. PET-MAD ran with D3 dispersion. The slab is Ru80, with its lowest 40 atoms held, in a cell of 1.35 nm² by 25 Å, with a dipole correction. Its k-mesh is 2×2 shifted for structures and 3×3 for energies, which are extrapolated from a Gaussian smearing of 0.2 eV. Each energy had a search for lower electronic states. rev-vdW-DF2's also tested for a magnet, and the other methods have spin only where it found one. In a bond or a structure the slab's atoms are marked (s) and the layer's (l), and z is from the slab's highest atom under the layer alone. Atoms count as bonded within 1.22 times the sum of their covalent radii plus 0.1 Å, and hollows of different stacking aren't told apart. Wavenumbers are with the slab held still, so by the reduced mass the stretch of a bond to one of its atoms is too low, by up to about half where that atom is much the lighter. The layer is held still too, so the stretch of a heavy atom's bond to one of its light atoms can be several times too low. The layer's copies are spectators, and whatever the equation names is added to them. Every structure has that same count, which stay whole on the slab but are arranged anew, and its energy is taken against the layer alone, as its own search arranged it, which needn't be the lowest way. What is added can squeeze the spectators into the rest of a small cell, which can cost more than on a wide face at this coverage. Only a metal atom that is added, bare or in a complex, may bond to spectators, and not if one of its ligands is their like. Any other bond to one counts as another species, and so as another step. Whether such a layer would form, or last at a process's temperature, isn't tested here. Each reactant and product is at its lowest found, in a cell of its own with the whole layer.", "the_layer_alone_in_rev-vdW-DF2": {"copies_by_their_bonds": {"O to 3 Ru": 8, "O to 2 Ru": 4}}, "search": "The learned potential PET-MAD began 18 scans and 40 guesses with the bonds half made, tried tops in 80 further arrangements of the spectators, and refined the lowest. DFT tried 2 of its lowest paths, and a lower one may exist. Moves between sites, of the spectators too, are taken to be faster than the step.", "known_errors": ["Against 15 barriers of small molecules on Ru, Rh, Ir and NiAl, derived from measurements (three are those of functionals that match molecular beams, one of them RPBE), the mean absolute error was 0.41 eV (46% of the mean size) in rev-vdW-DF2, 0.50 (55%) in r²SCAN+rVV10, 0.35 (39%) in optB88-vdW and 0.16 (18%) in RPBE. On average rev-vdW-DF2 put the 7 from the gas 0.56 eV (77%) too low, the 5 splittings on the surface 0.29 eV (31%) too low and the 3 recombinations 0.28 eV (22%) too high. In rev-vdW-DF2, 29 differences between them of over 0.2 eV (0.87 on average) were 58% off, and 86% had the right sign. So rev-vdW-DF2 missed our pass mark (0.2 eV and 25%, with differences under 50% off and 85% right in sign). RPBE met it. Trends between faces are barely tested. No measured case had a halogen, a precursor or a large ligand, or was on Mo or a silicide.", "That check is of clean faces. Among spectators only two values were checked, water's binding among O on Ru and CO's barrier to burning among O on Rh (with 0.44 of a layer, against the measured 0.5), and the mean absolute error was 0.18 eV (20% of the mean size) in rev-vdW-DF2, 0.33 (37%) in r²SCAN+rVV10, 0.18 (21%) in optB88-vdW and 0.27 (30%) in RPBE. These are too few for a pass.", "A lower arrangement may exist. A fragment that is no step's reactant has seldom had such a start.", "Of 161 random states and tops on covered faces, a search twice as long from another seed found one lower by over 0.1 eV for 29 (18%), by 1.12 eV at most, and only a higher one for 25. It found one for 1 of the 2 that had none.", "In 14 random cases with no spin in the narrower cells, VASP's r²SCAN+rVV10 gave the saddles' heights over their two ends within 0.008 eV of this program's on average (1.0% of their mean size), and 0.04 eV at worst."], "outcome": "The top is a saddle that was converged on DFT's forces, with a negative curvature along its mode. DFT relaxations from its two sides gave the structures before and after it. Those could stop at 0.05 eV/Å, so either may be a shelf and no true minimum.", "top_above_the_reactants_eV": {"covered": {"rev-vdW-DF2": 1.27, "r²SCAN+rVV10": 1.33, "optB88-vdW": 1.25, "RPBE": 1.59, "range": "0.34 eV, 25% of their mean size (0.08 eV without RPBE)"}, "clean": {"rev-vdW-DF2": 0.44, "r²SCAN+rVV10": 0.48, "optB88-vdW": 0.39, "RPBE": 0.43}}, "top_above_the_free_molecule_eV": {"covered": {"rev-vdW-DF2": 0.3, "r²SCAN+rVV10": 0.14, "optB88-vdW": 0.21, "RPBE": 1.34, "range": "1.20 eV, 241% of their mean size (0.16 eV without RPBE)", "signs": "agree"}, "clean": {"rev-vdW-DF2": -0.87, "r²SCAN+rVV10": -1.12, "optB88-vdW": -0.9, "RPBE": -0.1}}, "top_above_the_products_eV": {"covered": {"rev-vdW-DF2": 1.0, "r²SCAN+rVV10": 1.07, "optB88-vdW": 1.02, "RPBE": 1.2, "range": "0.20 eV, 19% of their mean size (0.07 eV without RPBE)"}, "clean": {"rev-vdW-DF2": 1.48, "r²SCAN+rVV10": 1.64, "optB88-vdW": 1.36, "RPBE": 1.17}}, "reaction_energy_eV": {"covered": {"rev-vdW-DF2": 0.26, "r²SCAN+rVV10": 0.25, "optB88-vdW": 0.24, "RPBE": 0.4, "range": "0.16 eV, 56% of their mean size (0.02 eV without RPBE)", "signs": "agree"}, "clean": {"rev-vdW-DF2": -1.05, "r²SCAN+rVV10": -1.16, "optB88-vdW": -0.97, "RPBE": -0.74}}, "rise_of_the_top_from_the_clean_face_eV": {"rev-vdW-DF2": 1.16, "r²SCAN+rVV10": 1.26, "optB88-vdW": 1.11, "RPBE": 1.44, "range": "0.33 eV, 27% of their mean size (0.15 eV without RPBE)", "signs": "agree"}, "rates": {"about": "By transition-state theory, at kT/h over the highest in free energy of the top and the two sides, with no tunnelling, diffusion or count of equivalent paths. Where two fragments meet, a constant is per site, and is to be multiplied by both coverages. The adsorbate's atoms vibrate harmonically on a rigid slab, with imaginary modes and those under 50 cm⁻¹ raised to that, which understates the entropy of what is loosely bound. They leave out the layer's own vibrations and the entropy of its arrangements.", "°C": [200, 300, 400], "forward": {"rev-vdW-DF2_zero_point_change_to_the_top_eV": -0.09, "rev-vdW-DF2_prefactor_over_the_top_at_300_°C_per_s": "1.7e+12", "log10_rate_constant_per_s": {"rev-vdW-DF2": [-0.4, 1.9, 3.5], "r²SCAN+rVV10": [-1.0, 1.4, 3.1], "optB88-vdW": [-0.2, 2.0, 3.6], "RPBE": [-3.9, -1.0, 1.1], "range": [3.7, 3.0, 2.5], "range_without_RPBE": [0.8, 0.6, 0.5]}}, "backward": {"rev-vdW-DF2_zero_point_change_to_the_top_eV": -0.01, "rev-vdW-DF2_prefactor_over_the_top_at_300_°C_per_s": "3.0e+12", "log10_rate_constant_per_s": {"rev-vdW-DF2": [1.8, 3.7, 5.0], "r²SCAN+rVV10": [1.1, 3.1, 4.5], "optB88-vdW": [1.7, 3.6, 4.9], "RPBE": [-0.2, 2.0, 3.6], "range": [2.0, 1.7, 1.4], "range_without_RPBE": [0.7, 0.6, 0.5]}}, "from_the_gas": {"about": "Of an ideal gas that is trapped at every collision, and then either leaves or takes this step, on 15 sites a nm². It assumes a free way to where the path begins, which may be a ready hole in the layer, so the real chance may be orders of magnitude lower.", "collisions_per_site_and_s_at_10_Pa": [12000.0, 11000.0, 10000.0], "log10_chance_per_collision_if_the_way_in_is_free": {"rev-vdW-DF2": [-7.6, -7.0, -6.5], "r²SCAN+rVV10": [-6.0, -5.6, -5.4], "optB88-vdW": [-6.7, -6.3, -5.9], "RPBE": [-18.7, -16.2, -14.3], "range": [12.7, 10.6, 8.9], "range_without_RPBE": [1.6, 1.4, 1.1]}}}, "in_rev-vdW-DF2": {"apart": {"HCOOH*": "O to 1 Ru", "HCO*": "C to 1 Ru; O to 1 Ru", "OH*": "O to 2 Ru"}, "along_the_path": {"before": {"eV_against_the_top_on_the_structures_mesh": -0.57, "parting_C2–O4_Å": 1.42, "bonded": "O to 1 Ru (×2); C to 1 Ru"}, "top": {"eV_against_the_top_on_the_structures_mesh": 0.0, "parting_C2–O4_Å": 2.19, "bonded": "O to 1 Ru (×2); C to 1 Ru"}, "after": {"eV_against_the_top_on_the_structures_mesh": -0.32, "parting_C2–O4_Å": 2.75, "bonded": "O to 1 Ru; C to 1 Ru; O to 2 Ru"}}, "at_the_top": {"bonds_to_the_slab_Å": {"O1–Ru(s)": [2.14], "C2–Ru(s)": [2.05], "O4–Ru(s)": [2.04]}, "own_bonds_Å": {"O1–C2": 1.23, "C2–H3": 1.1, "O4–H5": 0.98}, "bader_charge_e": -0.48, "bader_charges_e": {"O1": -1.05, "C2": 0.82, "H3": 0.16, "O4": -0.96, "H5": 0.55}, "work_function_eV": {"the_layer_alone": 6.38, "with_it": 6.27}, "wavenumbers_cm-1": "121i 111 149 217 320 360 388 464 569 782 820 1183 1520 2974 3604", "to_the_nearest_spectators_Å": ["H5–O(l) 2.53", "C2–O(l) 2.67", "C2–O(l) 2.86"], "structure_Å": "O1 0.00 0.00 1.60; C2 0.00 -1.22 1.40; H3 -0.51 -1.92 2.09; O4 1.85 -2.33 1.70; H5 2.72 -1.90 1.81; Ru(s) 0.97 0.63 -0.19; Ru(s) 1.08 -1.99 -0.16; O(l) 4.38 -1.68 -0.09; O(l) -2.16 -2.30 0.25; O(l) -0.01 -3.83 0.24"}}, "doubts": ["The barrier to getting through the layer from the gas has no estimate here, and may be what limits this step.", "Some of these results are doubtful; see the notes after them."], "notes_on_the_results": {"doubts": ["In rev-vdW-DF2 1 of 5 starts of HCOOH* on the clean face didn't stay as they were. The lowest of those became COOH* + H*, 0.36 eV below the given state, which may be short-lived."]}, "run_times": ["a search for a fragment's layers with the learned potential PET-MAD (112 atoms): 3,385 s on 16 vCPUs (AMD EPYC).", "anneals by molecular dynamics, and relaxations with a learned potential, and not DFT (92 atoms): 122 s on one shared H100.", "relaxations with a learned potential, and not DFT (92 atoms): 2 s on one shared H100.", "rev-vdW-DF2 relaxation of a slab in our DFT code, 5 runs (92 atoms): 61 to 290 s each on 16 vCPUs (AMD EPYC).", "rev-vdW-DF2 single point on a slab in our DFT code, with a search for lower electronic states, 4 runs (92 to 97 atoms): 26 to 1,300 s each on 16 vCPUs (AMD EPYC, Intel Xeon).", "a search for a fragment's poses with the learned potential PET-MAD (85 atoms): 499 s on 16 vCPUs (AMD EPYC).", "a search for a step's saddles with the learned potential PET-MAD, 2 runs (85 to 97 atoms): 779 to 1,664 s each on 16 vCPUs (AMD EPYC).", "a search for a fragment's poses among spectators with the learned potential PET-MAD (97 atoms): 506 s on 16 vCPUs (AMD EPYC).", "rev-vdW-DF2 search for a saddle and its ends in our DFT code, with the learned potential PET-MAD choosing the steps (97 atoms): 960 s on 16 vCPUs (AMD EPYC).", "r²SCAN+rVV10 single point on a slab in our DFT code, with a search for lower electronic states, 2 runs (92 to 97 atoms): 226 to 371 s each on 16 vCPUs (AMD EPYC).", "optB88-vdW single point on a slab in our DFT code, with a search for lower electronic states, 2 runs (92 to 97 atoms): 114 to 192 s each on 16 vCPUs (Intel Xeon).", "RPBE single point on a slab in our DFT code, with a search for lower electronic states, 2 runs (92 to 97 atoms): 103 to 131 s each on 16 vCPUs (Intel Xeon).", "rev-vdW-DF2 force constants of an adsorbate by finite differences in our DFT code (97 atoms): 907 s on 16 vCPUs (AMD EPYC)."]}